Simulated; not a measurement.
{"formula": "V9Ir", "space_group": "C2/m", "property": "Mössbauer parameters", "of": {"nucleus": "193Ir"}, "method": {"name": "r²SCAN", "program": "dft", "known_error": "These runs use's own PAW data, which differ from the ground state's."}, "notes": ["Spin–orbit coupling is left out, which can move the gradients at and beside Ir. In our tests it moved some heavy elements' by next to nothing, and Bi's in Bi₂Se₃ by over half."], "structure": {"cell": {"a": 12.595, "b": 4.237, "c": 5.163, "beta": 106.27}, "sites": [["V", "2a", 0, 0, 0], ["V", "4i", 0.2029, 0, 0.3009], ["V", "4i", 0.2028, 0, 0.8027], ["V", "4i", 0.3981, 0, 0.6019], ["V", "4i", 0.4003, 0, 0.0942], ["Ir", "2c", 0, 0, 0.5]], "relaxed_in": "r²SCAN", "starting_structure": "a guess, made by putting other elements into another crystal's structure, and relaxing or resizing it with learned potentials"}, "values": {"sites": {"Ir": {"isomer_shift_mm_per_s": 2.21, "quadrupole_splitting_mm_per_s": 0.38, "Vzz_1e21_V_per_m2": 2.47, "asymmetry": 0.05, "Vzz_axis": "at 61° to its shortest bond (to V)"}}}, "ground_state": {"method": "r²SCAN", "program": "dft", "energy_above_hull_meV_per_atom": null, "magnetic_order": "none"}, "notes_on_the_results": {"notes": ["The parameters are for atoms at rest. Velocities are for the γ ray of 73 keV. The splitting has the sign of eQVzz, for the ground level's tabulated quadrupole moment Q of +751 mb (Stone, IAEA, INDC(NDS)-0833, 2021).", "At Ir, a coarser mesh of k-points changes the quadrupole splitting by 0.02 mm/s.", "By Löwdin's projections in the DFT code, Ir's d orbitals hold 7.89 electrons, and dxy + dx²−y² − (dxz + dyz)/2 − dz² is +0.02, with z along the axis of Vzz. These counts move charge from anions to cations, so they compare only between sites with like neighbours, and to about 0.03 electron. A positive imbalance makes Vzz more positive, but uneven p orbitals, which aren't counted, often outweigh it.", "The isomer shift is against Ir metal, from the density at the nucleus by a straight line that is fitted to the measured shifts of 7 sites. So few sites make the known error itself unsure, and five of them are complex ions, which we calculated in salts of our own choice.", "The remaining notes are on the crystal's structure and ground state.", "We don't give the energy above the hull, which is in doubt."]}, "run_times": {"this_property": ["r²SCAN single point with electric field gradients (10 atoms, 3,456 k-points): 99 s on 16 vCPUs (Intel Xeon).", "r²SCAN single point with electric field gradients on a coarser k-mesh as a check (10 atoms, 1,625 k-points): 90 s on 4 vCPUs (Intel Xeon).", "r²SCAN single point (10 atoms, 768 k-points): 22 s on 16 vCPUs (AMD EPYC).", "Together these used 38 vCPU-minutes."]}}